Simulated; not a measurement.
{"solid": "MoAl3", "about": "A crystal that was tested as a rival to conductors in their atomic layer deposition. It may be unstable, or no solid at these temperatures. It was relaxed from a database's structure, with no shaking. No other forms were searched, so this needn't be the lowest or the usual one.", "method": "Plane-wave PAW DFT, with no Hubbard U or spin–orbit coupling. rev-vdW-DF2 made the structures, and the other functionals are single points on those. Each energy had a search for lower electronic states, and is extrapolated to no smearing. optB88-vdW is close kin to rev-vdW-DF2, so their agreement shows little, and RPBE has no dispersion, which leaves layered and molecular crystals strained or unbound. Every functional's thermal terms come from rev-vdW-DF2's harmonic phonons (by phonopy), at a fixed volume, with no electronic, magnetic or configurational entropy. Melting, sublimation and other changes of phase are ignored.", "lab_check": "Against 26 measured enthalpies of formation of silicides and aluminides, the mean absolute error was 0.032 eV an atom (5.9% of the mean size) in rev-vdW-DF2, 0.046 (8.6%) in r²SCAN+rVV10, 0.049 (9.1%) in optB88-vdW and 0.026 (4.8%) in RPBE. In rev-vdW-DF2, 226 differences between them of over 0.1 eV an atom (0.29 on average) were 15% off, and 100% had the right sign. So rev-vdW-DF2 met our pass mark (0.07 eV an atom and 15%, with differences under 50% off and 85% right in sign). Other solids weren't checked.", "formation_in_eV_an_atom": {"from": "solid Mo and solid Al", "static_energy": {"rev-vdW-DF2": -0.307, "r²SCAN+rVV10": -0.35, "optB88-vdW": -0.317, "RPBE": -0.307}, "agreement_on_that": "The methods agree on the sign, and range over 0.04 eV an atom, or 13% of their mean.", "enthalpy_at_298_K": {"rev-vdW-DF2": -0.303, "r²SCAN+rVV10": -0.346, "optB88-vdW": -0.313, "RPBE": -0.303}, "free_energy_at_200_°C": {"rev-vdW-DF2": -0.277, "r²SCAN+rVV10": -0.319, "optB88-vdW": -0.287, "RPBE": -0.276}, "free_energy_at_300_°C": {"rev-vdW-DF2": -0.271, "r²SCAN+rVV10": -0.313, "optB88-vdW": -0.281, "RPBE": -0.27}, "free_energy_at_400_°C": {"rev-vdW-DF2": -0.265, "r²SCAN+rVV10": -0.307, "optB88-vdW": -0.275, "RPBE": -0.264}}, "in_rev-vdW-DF2": {"space_group": "C2/m (12)", "volume_in_Å³_an_atom": 15.16, "shortest_distances_in_Å": {"Al–Al": 2.635, "Al–Mo": 2.571}, "structure": {"cell": {"a_Å": 3.599, "b_Å": 8.403, "c_Å": 8.389, "alpha": 101.559, "beta": 90.0, "gamma": 102.365}, "fractional_positions": "Al 0.3112 0.6223 0.5195; Al 0.3121 0.6242 0.0292; Al 0.8126 0.6252 0.7786; Al 0.6888 0.3777 0.4805; Al 0.9343 0.8686 0.5780; Al 0.6879 0.3758 0.9708; Al 0.0657 0.1314 0.4220; Al 0.4341 0.8682 0.3188; Al 0.9398 0.8796 0.0825; Al 0.1874 0.3748 0.2214; Al 0.0602 0.1204 0.9175; Al 0.5659 0.1318 0.6812; Mo 0.4268 0.8537 0.8203; Mo 0.8046 0.6092 0.2713; Mo 0.1954 0.3908 0.7287; Mo 0.5732 0.1463 0.1797"}, "phonons": {"atoms_in_the_supercell": 48, "highest_in_cm⁻¹_with_no_LO–TO_splitting": 412, "zero_point_energy_in_eV_an_atom": 0.048, "entropy_at_298_K_in_J/K_a_mole_of_formula_units": 91.5}}, "Kohn–Sham_gap_in_eV_on_the_k-mesh,_which_can_miss_the_band_edges_or_a_crossing": {"rev-vdW-DF2": 0.04, "r²SCAN+rVV10": 0.01, "optB88-vdW": 0.04, "RPBE": 0.04}, "run_times": ["rev-vdW-DF2 relaxation of a crystal (16 atoms): 18 s on 16 vCPUs (AMD EPYC).", "rev-vdW-DF2 single point, with a search for lower electronic states (16 atoms): 32 s on 16 vCPUs (AMD EPYC).", "r²SCAN+rVV10 single point, with a search for lower electronic states (16 atoms): 69 s on 16 vCPUs (AMD EPYC).", "optB88-vdW single point, with a search for lower electronic states (16 atoms): 28 s on 16 vCPUs (AMD EPYC).", "RPBE single point, with a search for lower electronic states (16 atoms): 27 s on 16 vCPUs (AMD EPYC).", "rev-vdW-DF2 forces for phonopy's finite displacements, in the DFT code (48 atoms): 203 s on 16 vCPUs (AMD EPYC)."]}